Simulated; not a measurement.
{"series": "A film of tetragonal (P4mm) KNbO₃ (001), 17 cation planes thick, ending in KO, at the polar bulk's lattice, between two like electrodes", "what_changes": "both electrodes", "about": "These values are gathered from the members' own records, and the series may have further members that aren't given here. A pair of members is compared in the methods that have both. The methods disagree on it if two put it in opposite orders, each by more than any stated margin, and it's otherwise too close to tell if one is within that margin. Signs are counted likewise. A percentage is null where the mean size is within the margin. Agreement between methods doesn't show that they're right.", "quantities": [{"quantity": "the electron barrier at the top electrode, with the polarisation pointing towards it, with HSE06's band edges, in eV", "methods_and_checks": ["Each is a shorted, periodic stack at 0 K, relaxed in r²SCAN+rVV10 in VASP from one domain, with interfaces that the learned potential PET-MAD proposed. The other methods are single points on that structure. The electrodes are strained onto the film, by amounts and in cells that can differ between members. An alloy is one ordered arrangement. A stack with an electrode of pure Fe, Co or Ni has collinear spin, and any other has no spin, even if it's magnetic. A barrier is the distance from the Fermi level to the film's band edge, extrapolated to its outermost cations along the straight line of the electrostatic potential at its middle's atoms, whose slope is the field. In a polar (001) fluorite that line is fitted with a tail from each face, which falls to 31% a plane, so its field is the one that the middle would have without the faces' distortions. The values with HSE06's edges are r²SCAN+rVV10's, moved by HSE06's shift of the edge in the film's bulk, so for one bulk their changes are r²SCAN+rVV10's own. These ideal interfaces miss our marks against measured ones, which are rough, oxidised and full of defects. Our 52 barriers with HSE06's edges are a mean of 0.6 eV (28%) off, counting three that we couldn't calculate as wholly wrong, and their changes between electrodes 0.47 eV (94%), with 71% of signs right. In GaN the Fermi level always came out too near the valence band, by up to 1.2 eV. In our own tests, HSE06 in the whole stack differed from its edges alone by a mean of 0.15 eV, and by up to 0.7 (25%). An electrode twice as thick moved two stacks' barriers by up to 0.07 eV (3%), and Quantum ESPRESSO matched VASP's PBEsol barriers to a mean of 0.01 eV (under 1%). Faces of nearly the same energy can have very different barriers, and the search can miss a lower one. Between HfO₂, Hf₀.₅Zr₀.₅O₂ and ZrO₂ on one electrode, beyond the usual shift between those films, 30% of the barriers differed by over 0.25 eV (14% of their mean), and the worst by 2.5 eV, which can reverse the change on switching. So such a difference may come from the face that was found, and not from the film or electrode."]}, {"quantity": "the electron barrier at the top electrode, with the polarisation pointing towards it, in eV", "methods_and_checks": ["Each is a shorted, periodic stack at 0 K, relaxed in r²SCAN+rVV10 in VASP from one domain, with interfaces that the learned potential PET-MAD proposed. The other methods are single points on that structure. The electrodes are strained onto the film, by amounts and in cells that can differ between members. An alloy is one ordered arrangement. A stack with an electrode of pure Fe, Co or Ni has collinear spin, and any other has no spin, even if it's magnetic. A barrier is the distance from the Fermi level to the film's band edge, extrapolated to its outermost cations along the straight line of the electrostatic potential at its middle's atoms, whose slope is the field. In a polar (001) fluorite that line is fitted with a tail from each face, which falls to 31% a plane, so its field is the one that the middle would have without the faces' distortions. These ideal interfaces miss our marks against measured ones, which are rough, oxidised and full of defects. Our 52 barriers with HSE06's edges are a mean of 0.6 eV (28%) off, counting three that we couldn't calculate as wholly wrong, and their changes between electrodes 0.47 eV (94%), with 71% of signs right. In GaN the Fermi level always came out too near the valence band, by up to 1.2 eV. In our own tests, HSE06 in the whole stack differed from its edges alone by a mean of 0.15 eV, and by up to 0.7 (25%). An electrode twice as thick moved two stacks' barriers by up to 0.07 eV (3%), and Quantum ESPRESSO matched VASP's PBEsol barriers to a mean of 0.01 eV (under 1%). Faces of nearly the same energy can have very different barriers, and the search can miss a lower one. Between HfO₂, Hf₀.₅Zr₀.₅O₂ and ZrO₂ on one electrode, beyond the usual shift between those films, 30% of the barriers differed by over 0.25 eV (14% of their mean), and the worst by 2.5 eV, which can reverse the change on switching. So such a difference may come from the face that was found, and not from the film or electrode."]}, {"quantity": "the electron barrier at the top electrode, with the polarisation pointing away from it, with HSE06's band edges, in eV", "methods_and_checks": ["Each is a shorted, periodic stack at 0 K, relaxed in r²SCAN+rVV10 in VASP from one domain, with interfaces that the learned potential PET-MAD proposed. The other methods are single points on that structure. The electrodes are strained onto the film, by amounts and in cells that can differ between members. An alloy is one ordered arrangement. A stack with an electrode of pure Fe, Co or Ni has collinear spin, and any other has no spin, even if it's magnetic. A barrier is the distance from the Fermi level to the film's band edge, extrapolated to its outermost cations along the straight line of the electrostatic potential at its middle's atoms, whose slope is the field. In a polar (001) fluorite that line is fitted with a tail from each face, which falls to 31% a plane, so its field is the one that the middle would have without the faces' distortions. The values with HSE06's edges are r²SCAN+rVV10's, moved by HSE06's shift of the edge in the film's bulk, so for one bulk their changes are r²SCAN+rVV10's own. These ideal interfaces miss our marks against measured ones, which are rough, oxidised and full of defects. Our 52 barriers with HSE06's edges are a mean of 0.6 eV (28%) off, counting three that we couldn't calculate as wholly wrong, and their changes between electrodes 0.47 eV (94%), with 71% of signs right. In GaN the Fermi level always came out too near the valence band, by up to 1.2 eV. In our own tests, HSE06 in the whole stack differed from its edges alone by a mean of 0.15 eV, and by up to 0.7 (25%). An electrode twice as thick moved two stacks' barriers by up to 0.07 eV (3%), and Quantum ESPRESSO matched VASP's PBEsol barriers to a mean of 0.01 eV (under 1%). Faces of nearly the same energy can have very different barriers, and the search can miss a lower one. Between HfO₂, Hf₀.₅Zr₀.₅O₂ and ZrO₂ on one electrode, beyond the usual shift between those films, 30% of the barriers differed by over 0.25 eV (14% of their mean), and the worst by 2.5 eV, which can reverse the change on switching. So such a difference may come from the face that was found, and not from the film or electrode."]}, {"quantity": "the electron barrier at the top electrode, with the polarisation pointing away from it, in eV", "methods_and_checks": ["Each is a shorted, periodic stack at 0 K, relaxed in r²SCAN+rVV10 in VASP from one domain, with interfaces that the learned potential PET-MAD proposed. The other methods are single points on that structure. The electrodes are strained onto the film, by amounts and in cells that can differ between members. An alloy is one ordered arrangement. A stack with an electrode of pure Fe, Co or Ni has collinear spin, and any other has no spin, even if it's magnetic. A barrier is the distance from the Fermi level to the film's band edge, extrapolated to its outermost cations along the straight line of the electrostatic potential at its middle's atoms, whose slope is the field. In a polar (001) fluorite that line is fitted with a tail from each face, which falls to 31% a plane, so its field is the one that the middle would have without the faces' distortions. These ideal interfaces miss our marks against measured ones, which are rough, oxidised and full of defects. Our 52 barriers with HSE06's edges are a mean of 0.6 eV (28%) off, counting three that we couldn't calculate as wholly wrong, and their changes between electrodes 0.47 eV (94%), with 71% of signs right. In GaN the Fermi level always came out too near the valence band, by up to 1.2 eV. In our own tests, HSE06 in the whole stack differed from its edges alone by a mean of 0.15 eV, and by up to 0.7 (25%). An electrode twice as thick moved two stacks' barriers by up to 0.07 eV (3%), and Quantum ESPRESSO matched VASP's PBEsol barriers to a mean of 0.01 eV (under 1%). Faces of nearly the same energy can have very different barriers, and the search can miss a lower one. Between HfO₂, Hf₀.₅Zr₀.₅O₂ and ZrO₂ on one electrode, beyond the usual shift between those films, 30% of the barriers differed by over 0.25 eV (14% of their mean), and the worst by 2.5 eV, which can reverse the change on switching. So such a difference may come from the face that was found, and not from the film or electrode."]}, {"quantity": "the upward polarisation in the film's middle, as a share of the bulk's at the same strain, after relaxing from the upward state", "methods_and_checks": ["Each is a shorted, periodic stack at 0 K, relaxed in r²SCAN+rVV10 in VASP from one domain, with interfaces that the learned potential PET-MAD proposed. The other methods are single points on that structure. The electrodes are strained onto the film, by amounts and in cells that can differ between members. An alloy is one ordered arrangement. A stack with an electrode of pure Fe, Co or Ni has collinear spin, and any other has no spin, even if it's magnetic. The barriers' changes on switching also miss our mark. Eight are a mean of 0.7 eV (130%) from measured ones, which is worse than guessing no change. SrRuO₃'s screening length on BaTiO₃ is 2.1 and 3.4 times two measured ones. An electrode twice as thick moved two stacks' changes by 0.05 eV (14 and 10%). Faces of nearly the same energy can have very different barriers, and the search can miss a lower one. Between HfO₂, Hf₀.₅Zr₀.₅O₂ and ZrO₂ on one electrode, beyond the usual shift between those films, 30% of the barriers differed by over 0.25 eV (14% of their mean), and the worst by 2.5 eV, which can reverse the change on switching. So such a difference may come from the face that was found, and not from the film or electrode."], "members": [{"member": "Ag(001)", "note": "Its cell has 16 Å², with an electrode strained by up to 3%. It has doubts on the k-mesh. ", "r²SCAN+rVV10": 0.55}, {"member": "Al(001)", "note": "Its cell has 16 Å², with an electrode strained by up to 0%. It has doubts on a distorted electrode and the k-mesh. "}, {"member": "Au(001)", "note": "Its cell has 16 Å², with an electrode strained by up to 3%. It has doubts on the k-mesh and carriers that may spill into the film in r²SCAN+rVV10."}, {"member": "Co-ended CoAl(001)", "note": "Its cell has 16 Å², with an electrode strained by up to 0%. It has doubts on the k-mesh and spin. "}, {"member": "Fe(001)", "note": "Its cell has 16 Å², with an electrode strained by up to 2%. It has doubts on the k-mesh. "}, {"member": "Ir(001)", "note": "Its cell has 16 Å², with an electrode strained by up to 3%. It has doubts on the k-mesh. ", "r²SCAN+rVV10": 0.86}, {"member": "Ir-ended IrAl(001)", "note": "Its cell has 16 Å², with an electrode strained by up to 6%. It has doubts on the k-mesh. ", "r²SCAN+rVV10": 0.74}, {"member": "IrO₂-ended SrIrO₃(001)", "note": "Its cell has 16 Å², with an electrode strained by up to 0%. It has doubts on spin and a band edge that may pin a lower method.", "r²SCAN+rVV10": 0.55}, {"member": "MoO₂-ended SrMoO₃(001)", "note": "Its cell has 16 Å², with an electrode strained by up to 0%. It has doubts on the k-mesh. ", "r²SCAN+rVV10": 0.84}, {"member": "NbO₂-ended SrNbO₃(001)", "note": "Its cell has 16 Å², with an electrode strained by up to 1%. Polarised upwards: Its polar displacements reverse part of the way across, and point inwards on both sides, so its polarisation and field are only means over two opposed domains. It has doubts on the k-mesh and a rough line-up. ", "r²SCAN+rVV10": -0.04}, {"member": "Ni-ended NiAl(001)", "note": "Its cell has 16 Å², with an electrode strained by up to 2%. It has doubts on the k-mesh and carriers that may spill into the film in r²SCAN+rVV10."}, {"member": "NiO₂-ended LaNiO₃(001)", "note": "Its cell has 16 Å², with an electrode strained by up to 5%. It has doubts on spin. ", "r²SCAN+rVV10": 0.76}, {"member": "Pd(001)", "note": "Its cell has 16 Å², with an electrode strained by up to 2%. It has doubts on a band edge that may pin a lower method.", "r²SCAN+rVV10": 0.76}, {"member": "Pt(001)", "note": "Its cell has 16 Å², with an electrode strained by up to 1%. It has doubts on a band edge that may pin a lower method."}, {"member": "Rh(001)", "note": "Its cell has 16 Å², with an electrode strained by up to 5%. It has doubts on carriers that may spill into the film in r²SCAN+rVV10.", "r²SCAN+rVV10": 0.84}, {"member": "Rh-ended RhAl(001)", "note": "Its cell has 16 Å², with an electrode strained by up to 6%. It has doubts on the k-mesh. ", "r²SCAN+rVV10": 0.67}, {"member": "Ru-ended RuAl(001)", "note": "Its cell has 16 Å², with an electrode strained by up to 6%. It has doubts on the k-mesh. ", "r²SCAN+rVV10": 0.88}, {"member": "RuO₂-ended SrRuO₃(001)", "note": "Its cell has 16 Å², with an electrode strained by up to 1%. It has doubts on spin and a band edge that may pin a lower method.", "r²SCAN+rVV10": 0.7}, {"member": "TiC(001)", "note": "Its cell has 16 Å², with an electrode strained by up to 8%. It has doubts on the k-mesh. "}, {"member": "TiN(001)", "note": "Its cell has 16 Å², with an electrode strained by up to 6%. Polarised upwards: Its polar displacements reverse part of the way across, and point inwards on both sides, so its polarisation and field are only means over two opposed domains. It has doubts on the k-mesh and a rough line-up. ", "r²SCAN+rVV10": -0.02}, {"member": "V(001)", "note": "Its cell has 16 Å², with an electrode strained by up to 6%. Polarised upwards: Its polar displacements reverse part of the way across, and point inwards on both sides, so its polarisation and field are only means over two opposed domains. It has doubts on the k-mesh and a rough line-up. ", "r²SCAN+rVV10": -0.01}, {"member": "VN(001)", "note": "Its cell has 16 Å², with an electrode strained by up to 3%. Polarised upwards: Its polar displacements reverse part of the way across, and point inwards on both sides, so its polarisation and field are only means over two opposed domains. It has doubts on a rough line-up. ", "r²SCAN+rVV10": 0.04}, {"member": "VO₂-ended SrVO₃(001)", "note": "Its cell has 16 Å², with an electrode strained by up to 4%. It has doubts on the k-mesh and spin. ", "r²SCAN+rVV10": 0.94}]}, {"quantity": "the top electrode's electron barrier with the polarisation pointing away from it, less that with it pointing towards it, in eV", "methods_and_checks": ["Each is a shorted, periodic stack at 0 K, relaxed in r²SCAN+rVV10 in VASP from one domain, with interfaces that the learned potential PET-MAD proposed. The other methods are single points on that structure. The electrodes are strained onto the film, by amounts and in cells that can differ between members. An alloy is one ordered arrangement. A stack with an electrode of pure Fe, Co or Ni has collinear spin, and any other has no spin, even if it's magnetic. A barrier is the distance from the Fermi level to the film's band edge, extrapolated to its outermost cations along the straight line of the electrostatic potential at its middle's atoms, whose slope is the field. In a polar (001) fluorite that line is fitted with a tail from each face, which falls to 31% a plane, so its field is the one that the middle would have without the faces' distortions. A cubic electrode on a perovskite starts from one registry in both polarities, and otherwise each polarity has its own lowest interfaces. A change in their bonding can outweigh the imperfect screening, and reverse the sign. The barriers' changes on switching also miss our mark. Eight are a mean of 0.7 eV (130%) from measured ones, which is worse than guessing no change. SrRuO₃'s screening length on BaTiO₃ is 2.1 and 3.4 times two measured ones. An electrode twice as thick moved two stacks' changes by 0.05 eV (14 and 10%). Faces of nearly the same energy can have very different barriers, and the search can miss a lower one. Between HfO₂, Hf₀.₅Zr₀.₅O₂ and ZrO₂ on one electrode, beyond the usual shift between those films, 30% of the barriers differed by over 0.25 eV (14% of their mean), and the worst by 2.5 eV, which can reverse the change on switching. So such a difference may come from the face that was found, and not from the film or electrode."]}, {"quantity": "the top electrode's effective screening length, in Å", "methods_and_checks": ["Each is a shorted, periodic stack at 0 K, relaxed in r²SCAN+rVV10 in VASP from one domain, with interfaces that the learned potential PET-MAD proposed. The other methods are single points on that structure. The electrodes are strained onto the film, by amounts and in cells that can differ between members. An alloy is one ordered arrangement. A stack with an electrode of pure Fe, Co or Ni has collinear spin, and any other has no spin, even if it's magnetic. A barrier is the distance from the Fermi level to the film's band edge, extrapolated to its outermost cations along the straight line of the electrostatic potential at its middle's atoms, whose slope is the field. In a polar (001) fluorite that line is fitted with a tail from each face, which falls to 31% a plane, so its field is the one that the middle would have without the faces' distortions. The effective screening length is ε₀ times the barrier's change on switching, over the displacement field's. A cubic electrode on a perovskite starts from one registry in both polarities, and otherwise each polarity has its own lowest interfaces. A change in their bonding can outweigh the imperfect screening, and reverse the sign. The barriers' changes on switching also miss our mark. Eight are a mean of 0.7 eV (130%) from measured ones, which is worse than guessing no change. SrRuO₃'s screening length on BaTiO₃ is 2.1 and 3.4 times two measured ones. An electrode twice as thick moved two stacks' changes by 0.05 eV (14 and 10%). Faces of nearly the same energy can have very different barriers, and the search can miss a lower one. Between HfO₂, Hf₀.₅Zr₀.₅O₂ and ZrO₂ on one electrode, beyond the usual shift between those films, 30% of the barriers differed by over 0.25 eV (14% of their mean), and the worst by 2.5 eV, which can reverse the change on switching. So such a difference may come from the face that was found, and not from the film or electrode."]}, {"quantity": "the field along the polarisation, in MV/cm", "methods_and_checks": ["Each is a shorted, periodic stack at 0 K, relaxed in r²SCAN+rVV10 in VASP from one domain, with interfaces that the learned potential PET-MAD proposed. The other methods are single points on that structure. The electrodes are strained onto the film, by amounts and in cells that can differ between members. An alloy is one ordered arrangement. A stack with an electrode of pure Fe, Co or Ni has collinear spin, and any other has no spin, even if it's magnetic. A barrier is the distance from the Fermi level to the film's band edge, extrapolated to its outermost cations along the straight line of the electrostatic potential at its middle's atoms, whose slope is the field. In a polar (001) fluorite that line is fitted with a tail from each face, which falls to 31% a plane, so its field is the one that the middle would have without the faces' distortions. A cubic electrode on a perovskite starts from one registry in both polarities, and otherwise each polarity has its own lowest interfaces. A change in their bonding can outweigh the imperfect screening, and reverse the sign. The barriers' changes on switching also miss our mark. Eight are a mean of 0.7 eV (130%) from measured ones, which is worse than guessing no change. SrRuO₃'s screening length on BaTiO₃ is 2.1 and 3.4 times two measured ones. An electrode twice as thick moved two stacks' changes by 0.05 eV (14 and 10%). Faces of nearly the same energy can have very different barriers, and the search can miss a lower one. Between HfO₂, Hf₀.₅Zr₀.₅O₂ and ZrO₂ on one electrode, beyond the usual shift between those films, 30% of the barriers differed by over 0.25 eV (14% of their mean), and the worst by 2.5 eV, which can reverse the change on switching. So such a difference may come from the face that was found, and not from the film or electrode."]}]}